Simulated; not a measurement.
{"formula": "GaAlV2O6", "space_group": "R3", "property": "refractive index and optical absorption", "method": {"name": "r²SCAN+U by independent particles, moved to HSE06's gap, without excitons, local fields, phonons or spin–orbit coupling", "program": "dft", "known_error": "We have no test on magnets, and in our tests on 54 other crystals with direct gaps over 1.2 eV, it missed the refractive index measured below the gap by 3% on average."}, "notes": ["The onsets share the error of HSE06's gap. In our tests on seven magnetic oxides of Ti or V, HSE06's gap was 0.9 to 2.2 eV wider than the measured one.", "Coordinates of k are in the reciprocal axes of the conventional cell.", "The remaining notes are on the crystal's structure and ground state.", "In our tests on oxides, the gap in r²SCAN with a U missed measured ones by 0.5 eV on average, and was about as often too wide as too narrow.", "r²SCAN+U can choose the wrong magnetic order, or give one to a crystal that really has none."], "caution": "Some of these results are doubtful; see the notes after them.", "values": {"refractive_index_at_long_wavelengths": 2.04, "electronic_permittivity": 4.18, "refractive_index_at_589_nm": 2.11, "refractive_index_at_589_nm_by_polarisation": {"across c": 2.12, "along c": 2.08}, "birefringence_at_long_wavelengths": 0.031, "birefringence_at_589_nm": 0.036, "abbe_number": 17, "onset_of_direct_absorption_at_1_per_μm_eV": 2.94, "onset_above_band_gap_eV": 0.06, "onset_of_direct_absorption_at_10_per_μm_eV": 3.27, "direct_absorption_at_589_nm_per_μm": 0, "efficiency_of_an_ideal_solar_cell_0.5_μm_thick_by_direct_absorption_percent": 5.0}, "structure": {"cell": {"a": 4.989, "c": 13.447}, "sites": [["Ga", "3a", 0, 0, 0], ["Al", "3a", 0, 0, 0.4948], ["V", "3a", 0, 0, 0.2885], ["V", "3a", 0, 0, 0.7922], ["O", "9b", 0.0339, 0.3472, 0.5589], ["O", "9b", 0.0414, 0.678, 0.062]], "relaxed_in": "r²SCAN+U (U = 1 eV on V)", "starting_structure": "a calculated one from the Alexandria database"}, "ground_state": {"method": "r²SCAN+U", "program": "dft", "energy_above_hull_meV_per_atom": 48, "magnetic_order": "ferromagnetic"}, "notes_on_the_results": {"notes": ["Every transition is moved up by 1.59 eV, which makes the least direct gap 2.92 eV, as in HSE06. The band gap in HSE06 is 2.89 eV, and without phonons nothing is absorbed between the two.", "The transition across r²SCAN+U's least direct gap, at a point near k = (0, 0, 0.33), is weak: its Kane energy 2|p|²/m is 0.02 eV, as a mean over polarisations (0.04 across c and 0.00 along c). No transition at that point up to 3.0 eV higher has a mean Kane energy of 1 eV.", "The polarisations' onsets lie close together: their spread, from where one reaches 1 per μm to where all do, is 0.06 eV.", "Up to 10 eV, the mean ε₂, smoothed, has peaks of 1.9 at 3.7 eV, 2.4 at 5.8 eV and 6.2 at 8.9 eV.", "Sunlight (AM1.5G) offers 2.5 mA/cm² above the band gap of 2.89 eV, of which a film 500 nm thick on a mirror, with no reflection at its front, absorbs 2.1. With only the radiative loss of a perfect absorber with that gap, a film's efficiency would be 5.0%. That is as uncertain as the absorption near the edge.", "The shift exceeds the gap that it corrects, so the strength of the absorption near the edge is uncertain. Where that absorption is strong, the index is uncertain too, even at long wavelengths. In a magnet one shift for all transitions is crude, and those within an ion's own shell, which colour many such crystals, are missing."]}, "run_times": {"this_property": ["HSE06 single point with band energies (10 atoms, 81 k-points, bands at 5 k-points, spin-polarised): 30 s on 16 vCPUs (AMD EPYC).", "r²SCAN+U single point with independent-particle optics, 2 runs (10 atoms, 8×8×8 k-mesh, spin-polarised): 28 s (1 k-point for the optics, 23 empty bands) and 3.7 min (35 empty bands) on 16 vCPUs (AMD EPYC).", "Together these used 74 vCPU-minutes."]}}